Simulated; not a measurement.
{"formula": "LiNO3", "space_group": "R-3c", "property": "relaxed structure and ground state", "method": {"name": "LAK", "program": "VASP 6.6.1", "in_general": "The crystal is relaxed with density functional theory in VASP, a plane-wave PAW code, using LAK, a meta-GGA functional, with spin. DFT starts from a learned potential's guess (PET-MAD or PET-OMat) where that lies near the starting structure, and from the starting structure too where the guess goes far. A few collinear magnetic orders are tried wherever a moment survives, and the relaxation keeps the starting symmetry unless such an order lowers it. All this is at 0 K, for perfectly ordered crystals, without zero-point energy, spin–orbit coupling, a Hubbard U or long-range dispersion forces. VASP gives the energies, forces and stresses, and our own optimiser moves the atoms and the cell, with the stress corrected for the finite cutoff."}, "values": {"volume_Å3_per_atom": 9.41, "density_g_per_cm3": 2.43, "formation_energy_eV_per_atom": -1.053, "band_gap_eV": 3.77, "least_direct_gap_eV": 4.13, "magnetic_order": "none"}, "structure": {"cell": {"a": 4.673, "c": 14.933}, "sites": [["Li", "6b", 0, 0, 0], ["N", "6a", 0, 0, 0.25], ["O", "18e", 0.268, 0, 0.25]], "relaxed_in": "LAK", "starting_structure": "a calculated one from the Materials Project", "before_relaxation": {"space_group": "R-3c", "cell": {"a": 4.655, "c": 14.836}, "sites": [["Li", "6b", 0, 0, 0], ["N", "6a", 0, 0, 0.25], ["O", "18e", 0.2702, 0, 0.25]]}}, "notes_on_the_results": {"notes": ["Relaxed LiNO₃: space group R-3c, 10 atoms in the primitive cell, 9.41 Å³ per atom, 2.43 g/cm³", "Neighbours: Li has 6 O at 2.13 Å [LiO₆ octahedron]. N has 3 O at 1.25 Å. O has 1 N at 1.25 Å and 2 Li at 2.13 Å. The shortest Li–Li distance is 3.67 Å.", "Formation energy: −1.053 eV per atom, from bcc Li (space group Im-3m), N₂ molecules and O₂ molecules.", "Magnetism: no moments survive from a start with parallel spins.", "Band gap (LAK): 3.77 eV, indirect, from a point near k = (0.24, 0.38, 1) to a point near k = (0, 0, 0.76). The least direct gap is 4.13 eV, at the zone-boundary point k = (0, 0.5, 1). Here k is in the reciprocal axes of the conventional cell."]}, "run_times": {"this_calculation": ["VASP, LAK single point, 2 runs (10 atoms): 1.9 min (4×4×4 k-mesh, spin-polarised, light settings) and 2.0 min (245 k-points) on 4 vCPUs (AMD EPYC).", "The learned potential PET-OMat, finite-difference Hessian to precondition DFT's relaxation (10 atoms): 9 s on 4 vCPUs (AMD EPYC).", "VASP, LAK relaxation (10 atoms, 4×4×4 k-mesh, 3 steps): 2.9 min on 4 vCPUs (AMD EPYC).", "VASP, LAK single point with band energies (10 atoms, 108 k-points, bands at 168 k-points): 7.3 min on 4 vCPUs (AMD EPYC).", "Together these used 57 vCPU-minutes."]}}